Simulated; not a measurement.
{"formula": "Ca7SeBr12", "space_group": "R-3", "property": "electric field gradients and quadrupole couplings", "method": {"name": "r²SCAN+rVV10", "program": "dft", "known_error": "In our tests on 74 crystals, 83 quadrupole couplings of various elements lay typically 10% from the measured ones, and within 25% four times in five, though small ones can be far off."}, "notes": ["The gradients are for atoms at rest. Vzz is the tensor's principal value of largest size. A coupling is the size of eQVzz/h, for the isotope's tabulated quadrupole moment Q (Stone, IAEA, INDC(NDS)-0833, 2021). A site's number counts its element's sites in the structure's order.", "The remaining notes are on the crystal's structure and ground state.", "The gap of a halide in r²SCAN+rVV10 is typically 25 to 35% too narrow, by our tests."], "values": {"sites": {"Ca1": {"Vzz_1e21_V_per_m2": -0.44, "asymmetry": 0.0, "isotope": "43Ca", "quadrupole_coupling_size_MHz": 0.434, "highest_NQR_line_MHz": 0.093}, "Ca2": {"Vzz_1e21_V_per_m2": -0.55, "asymmetry": 0.52, "isotope": "43Ca", "quadrupole_coupling_size_MHz": 0.545, "highest_NQR_line_MHz": 0.114}, "Se": {"Vzz_1e21_V_per_m2": -0.3, "asymmetry": 0.0}, "Br1": {"Vzz_1e21_V_per_m2": -11.1, "asymmetry": 0.75, "Vzz_axis": "at 89° to its shortest bond (to Ca)", "isotope": "79Br", "quadrupole_coupling_size_MHz": 82.6, "highest_NQR_line_MHz": 45.1}, "Br2": {"Vzz_1e21_V_per_m2": -1.09, "asymmetry": 0.32, "Vzz_axis": "at 56° to its shortest bond (to Ca)", "isotope": "79Br", "quadrupole_coupling_size_MHz": 8.12, "highest_NQR_line_MHz": 4.13}}}, "structure": {"cell": {"a": 14.854, "c": 10.212}, "sites": [["Ca", "3a", 0, 0, 0], ["Ca", "18f", 0.0453, 0.1812, 0.3314], ["Se", "3b", 0, 0, 0.5], ["Br", "18f", 0.0284, 0.5864, 0.1606], ["Br", "18f", 0.0452, 0.1731, 0.8308]], "relaxed_in": "r²SCAN+rVV10", "starting_structure": "a calculated one from the Alexandria database"}, "ground_state": {"method": "r²SCAN+rVV10", "program": "dft", "energy_above_hull_meV_per_atom": 20, "magnetic_order": "none"}, "notes_on_the_results": {"notes": ["By Löwdin's projections, Br1's p orbital along the axis of Vzz holds 1.89 electrons, and the two across it 1.80 each on average; Br2's p orbital along the axis of Vzz holds 1.83 electrons, and the two across it 1.82 each on average. These counts move charge from anions to cations, so they compare only between sites with like neighbours, and to about 0.03 electron. In our tests an imbalance of under 0.2 electron followed the gradient poorly."]}, "run_times": {"this_property": ["r²SCAN+rVV10 single point with electric field gradients (20 atoms, 4×4×4 k-mesh): 13 s on 16 vCPUs (Intel Xeon).", "r²SCAN+rVV10 single point (20 atoms, 4×4×4 k-mesh): 27 s on 16 vCPUs (Intel Xeon).", "Together these used 11 vCPU-minutes."]}}